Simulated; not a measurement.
{"formula": "HoAl3", "space_group": "Pm-3m", "property": "electric field gradients and quadrupole couplings", "method": {"name": "r²SCAN", "program": "our DFT code", "known_error": "In our tests on 74 crystals, 83 quadrupole couplings of various elements lay typically 10% from the measured ones, and within 25% four times in five, though small ones can be far off."}, "notes": ["The gradients are for atoms at rest. Vzz is the tensor's principal value of largest size. A coupling is the size of eQVzz/h, for the isotope's tabulated quadrupole moment Q (Stone, IAEA, INDC(NDS)-0833, 2021).", "In our tests on five metals of lanthanides with 4f in the core, each relaxed in both codes, our DFT code's and VASP's gradients at atoms other than the lanthanide and Pt differed by up to a quarter, and small ones and their asymmetries by more.", "Any hyperfine field from the 4f moments of Ho is left out.", "The remaining notes are on the crystal's structure and ground state.", "A real form can lie above another if it is made at high pressure or temperature. DFT can also misrank two forms, as r²SCAN puts rutile above anatase, and hcp Co above bcc.", "Ho is calculated as trivalent, with its 4f electrons held in the core, so their moment and levels are left out. Its PAW file is pslibrary's, regenerated with an added f projector that was set by agreement with VASP."], "structure": {"cell": {"a": 4.219}, "sites": [["Ho", "1a", 0, 0, 0], ["Al", "3c", 0, 0.5, 0.5]], "relaxed_in": "r²SCAN", "starting_structure": "a calculated one from the Materials Project"}, "values": {"sites": {"Ho": {"Vzz_1e21_V_per_m2": 0.0}, "Al": {"Vzz_1e21_V_per_m2": 2.11, "asymmetry": 0.0, "Vzz_axis": "along ⟨100⟩", "isotope": "27Al", "quadrupole_coupling_size_MHz": 7.47, "highest_NQR_line_MHz": 2.24}}}, "ground_state": {"method": "r²SCAN", "program": "our DFT code", "energy_above_hull_meV_per_atom": 7, "magnetic_order_without_4f_moments": "none"}, "notes_on_the_results": {"notes": ["Among the atoms of Al, Vzz lies along 3 different directions.", "By Löwdin's projections, Al's p orbital along the axis of Vzz holds 0.61 electrons, and the two across it 0.74 each on average. These counts move charge from anions to cations, so they compare only between sites with like neighbours, and to about 0.03 electron. In our tests an imbalance of under 0.2 electron followed the gradient poorly.", "The remaining notes are on the crystal's structure and ground state.", "The crystal lies 7 meV per atom above another structure of this formula, one from the Materials Project in space group R-3m."]}, "run_times": {"this_property": ["Our DFT code, r²SCAN single point with electric field gradients, 2 runs (4 atoms): 5 s (5,324 k-points) and 9 s (13,718 k-points) on 4 vCPUs (AMD EPYC).", "Our DFT code, r²SCAN single point (4 atoms, 2,916 k-points): 5 s on 4 vCPUs (AMD EPYC).", "Together these used 76 vCPU-seconds."]}}